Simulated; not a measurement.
{"formula": "NaCuPO4", "space_group": "P2_12_12_1", "property": "infrared spectrum", "method": {"name": "r²SCAN, from the harmonic vibrations at Γ and the Born charges, with those charges from Berry phases, and with the electronic permittivity in HSE06", "program": "dft", "known_error": "In our tests of r²SCAN on 200 measured infrared and Raman lines of 41 crystals, half of the frequencies were within 1.6% and nine in ten within 7%, soft ones worst, but no intensity was compared with a measurement; none of those tests was on a magnet."}, "notes": ["In our tests HSE06's electronic permittivity was 5% below the measured one in MnO, and 7 to 25% below PBEsol+U's in four oxides.", "By symmetry, the optical modes are 21A, seen in Raman spectra alone; and 20B1 + 20B2 + 20B3, seen in both Raman and infrared spectra.", "Only a few kinds of bond are examined in naming a mode's motion, so it may also stretch others.", "The lines are at their harmonic, transverse frequencies. Stability away from Γ wasn't calculated. Intensities are areas, averaged over directions and for a mole of the formula as it's written. A relative one has the largest as 100, and is null where symmetry forbids the line. Brackets give the direction of the field that is absorbed. Only the main shares of the kinetic energy are given.", "The remaining notes are on the crystal's structure and ground state.", "A real form can lie above another if it is made at high pressure or temperature. DFT can also misrank two forms, as r²SCAN puts rutile above anatase, and hcp Co above bcc.", "r²SCAN can choose the wrong magnetic order, or give one to a crystal that really has none."], "caution": "The crystal's structure or ground state is in some doubt; see the notes after the results.", "values": {"infrared_active_lines": 60, "strongest_line_cm-1": 1032, "its_intensity_km_per_mol": 911, "total_intensity_km_per_mol": 4092, "highest_polar_longitudinal_frequency_cm-1": 1146, "lines": [{"frequency_cm-1": 60, "symmetry": "A", "relative_intensity": null, "raman_active": true, "kinetic_energy": "O 50%, Cu 31%"}, {"frequency_cm-1": 80, "symmetry": "B1 (∥ c)", "relative_intensity": 0, "raman_active": true, "kinetic_energy": "Cu 47%, O 40%"}, {"frequency_cm-1": 89, "symmetry": "A", "relative_intensity": null, "raman_active": true, "kinetic_energy": "O 38%, Cu 37%"}, {"frequency_cm-1": 98, "symmetry": "B1 (∥ c)", "relative_intensity": 0, "raman_active": true, "kinetic_energy": "O 62%"}, {"frequency_cm-1": 103, "symmetry": "B2 (∥ b)", "relative_intensity": 0, "raman_active": true, "kinetic_energy": "Cu 70%, O 17%"}, {"frequency_cm-1": 112, "symmetry": "A", "relative_intensity": null, "raman_active": true, "kinetic_energy": "Cu 61%, Na 24%"}, {"frequency_cm-1": 123, "symmetry": "B2 (∥ b)", "relative_intensity": 0, "raman_active": true, "kinetic_energy": "O 41%, Cu 27%, Na 25%"}, {"frequency_cm-1": 127, "symmetry": "B3 (∥ a)", "relative_intensity": 0, "raman_active": true, "kinetic_energy": "Cu 58%, O 19%, Na 19%"}, {"frequency_cm-1": 130, "symmetry": "A", "relative_intensity": null, "raman_active": true, "kinetic_energy": "Na 86%"}, {"frequency_cm-1": 130, "symmetry": "B1 (∥ c)", "relative_intensity": 0, "raman_active": true, "kinetic_energy": "Na 49%, O 22%, Cu 18%"}, {"frequency_cm-1": 135, "symmetry": "B2 (∥ b)", "relative_intensity": 0, "raman_active": true, "kinetic_energy": "Na 84%"}, {"frequency_cm-1": 140, "symmetry": "B3 (∥ a)", "relative_intensity": 4, "raman_active": true, "kinetic_energy": "Cu 42%, O 40%, Na 16%"}, {"frequency_cm-1": 147, "symmetry": "A", "relative_intensity": null, "raman_active": true, "kinetic_energy": "O 54%, Na 23%"}, {"frequency_cm-1": 149, "symmetry": "B1 (∥ c)", "relative_intensity": 0, "raman_active": true, "kinetic_energy": "O 35%, Cu 32%, Na 24%"}, {"frequency_cm-1": 151, "symmetry": "B3 (∥ a)", "relative_intensity": 2, "raman_active": true, "kinetic_energy": "Na 68%, O 25%"}, {"frequency_cm-1": 158, "symmetry": "B2 (∥ b)", "relative_intensity": 4, "raman_active": true, "kinetic_energy": "Na 76%, O 15%"}, {"frequency_cm-1": 165, "symmetry": "B1 (∥ c)", "relative_intensity": 4, "raman_active": true, "kinetic_energy": "Na 57%, O 22%, Cu 15%"}, {"frequency_cm-1": 165, "symmetry": "A", "relative_intensity": null, "raman_active": true, "kinetic_energy": "Na 66%, Cu 18%"}, {"frequency_cm-1": 167, "symmetry": "B3 (∥ a)", "relative_intensity": 0, "raman_active": true, "kinetic_energy": "Na 52%, O 27%, Cu 17%"}, {"frequency_cm-1": 182, "symmetry": "B3 (∥ a)", "relative_intensity": 0, "raman_active": true, "kinetic_energy": "O 42%, Na 32%, P 15%"}, {"frequency_cm-1": 189, "symmetry": "B2 (∥ b)", "relative_intensity": 1, "raman_active": true, "kinetic_energy": "Cu 35%, O 35%, Na 20%"}, {"frequency_cm-1": 193, "symmetry": "B1 (∥ c)", "relative_intensity": 0, "raman_active": true, "kinetic_energy": "Na 47%, O 25%, Cu 20%"}, {"frequency_cm-1": 198, "symmetry": "B3 (∥ a)", "relative_intensity": 2, "raman_active": true, "kinetic_energy": "O 67%, P 17%"}, {"frequency_cm-1": 211, "symmetry": "A", "relative_intensity": null, "raman_active": true, "kinetic_energy": "O 55%, Cu 29%"}, {"frequency_cm-1": 212, "symmetry": "B3 (∥ a)", "relative_intensity": 0, "raman_active": true, "kinetic_energy": "Na 47%, O 28%, Cu 20%"}, {"frequency_cm-1": 216, "symmetry": "B1 (∥ c)", "relative_intensity": 0, "raman_active": true, "kinetic_energy": "O 45%, Cu 29%, Na 18%"}, {"frequency_cm-1": 217, "symmetry": "B2 (∥ b)", "relative_intensity": 0, "raman_active": true, "kinetic_energy": "O 55%, P 18%, Cu 16%"}, {"frequency_cm-1": 230, "symmetry": "A", "relative_intensity": null, "raman_active": true, "kinetic_energy": "Na 66%, O 23%"}, {"frequency_cm-1": 233, "symmetry": "B2 (∥ b)", "relative_intensity": 7, "raman_active": true, "kinetic_energy": "Na 63%, O 25%"}, {"frequency_cm-1": 235, "symmetry": "A", "relative_intensity": null, "raman_active": true, "kinetic_energy": "O 68%"}, {"frequency_cm-1": 247, "symmetry": "B2 (∥ b)", "relative_intensity": 0, "raman_active": true, "kinetic_energy": "O 79%, Cu 17%", "motion": "turns PO₄ groups"}, {"frequency_cm-1": 249, "symmetry": "B1 (∥ c)", "relative_intensity": 2, "raman_active": true, "kinetic_energy": "Na 67%, O 25%"}, {"frequency_cm-1": 265, "symmetry": "B3 (∥ a)", "relative_intensity": 12, "raman_active": true, "kinetic_energy": "O 39%, Na 31%, P 18%"}, {"frequency_cm-1": 274, "symmetry": "B2 (∥ b)", "relative_intensity": 0, "raman_active": true, "kinetic_energy": "O 86%", "motion": "turns PO₄ groups"}, {"frequency_cm-1": 289, "symmetry": "B3 (∥ a)", "relative_intensity": 0, "raman_active": true, "kinetic_energy": "O 48%, Cu 34%"}, {"frequency_cm-1": 289, "symmetry": "B1 (∥ c)", "relative_intensity": 12, "raman_active": true, "kinetic_energy": "O 61%, Cu 29%"}, {"frequency_cm-1": 294, "symmetry": "A", "relative_intensity": null, "raman_active": true, "kinetic_energy": "O 91%", "motion": "turns PO₄ groups"}, {"frequency_cm-1": 299, "symmetry": "A", "relative_intensity": null, "raman_active": true, "kinetic_energy": "Cu 50%, O 36%"}, {"frequency_cm-1": 302, "symmetry": "B1 (∥ c)", "relative_intensity": 1, "raman_active": true, "kinetic_energy": "O 76%, Cu 19%", "motion": "turns PO₄ groups"}, {"frequency_cm-1": 309, "symmetry": "B3 (∥ a)", "relative_intensity": 6, "raman_active": true, "kinetic_energy": "O 54%, Cu 34%"}, {"frequency_cm-1": 312, "symmetry": "B2 (∥ b)", "relative_intensity": 0, "raman_active": true, "kinetic_energy": "O 53%, Cu 43%"}, {"frequency_cm-1": 326, "symmetry": "A", "relative_intensity": null, "raman_active": true, "kinetic_energy": "O 78%, Cu 20%"}, {"frequency_cm-1": 331, "symmetry": "B3 (∥ a)", "relative_intensity": 2, "raman_active": true, "kinetic_energy": "O 80%"}, {"frequency_cm-1": 345, "symmetry": "B2 (∥ b)", "relative_intensity": 2, "raman_active": true, "kinetic_energy": "O 70%, Cu 18%"}, {"frequency_cm-1": 350, "symmetry": "B1 (∥ c)", "relative_intensity": 9, "raman_active": true, "kinetic_energy": "O 75%, Cu 19%"}, {"frequency_cm-1": 427, "symmetry": "A", "relative_intensity": null, "raman_active": true, "kinetic_energy": "O 94%", "motion": "bends PO₄ groups"}, {"frequency_cm-1": 435, "symmetry": "B3 (∥ a)", "relative_intensity": 1, "raman_active": true, "kinetic_energy": "O 94%", "motion": "bends PO₄ groups"}, {"frequency_cm-1": 444, "symmetry": "B2 (∥ b)", "relative_intensity": 0, "raman_active": true, "kinetic_energy": "O 86%", "motion": "bends PO₄ groups"}, {"frequency_cm-1": 446, "symmetry": "B1 (∥ c)", "relative_intensity": 3, "raman_active": true, "kinetic_energy": "O 86%", "motion": "bends PO₄ groups"}, {"frequency_cm-1": 453, "symmetry": "A", "relative_intensity": null, "raman_active": true, "kinetic_energy": "O 89%", "motion": "bends PO₄ groups"}, {"frequency_cm-1": 469, "symmetry": "B2 (∥ b)", "relative_intensity": 5, "raman_active": true, "kinetic_energy": "O 90%", "motion": "bends PO₄ groups"}, {"frequency_cm-1": 475, "symmetry": "B3 (∥ a)", "relative_intensity": 1, "raman_active": true, "kinetic_energy": "O 96%", "motion": "bends PO₄ groups"}, {"frequency_cm-1": 492, "symmetry": "B1 (∥ c)", "relative_intensity": 1, "raman_active": true, "kinetic_energy": "O 96%", "motion": "bends PO₄ groups"}, {"frequency_cm-1": 528, "symmetry": "B2 (∥ b)", "relative_intensity": 7, "raman_active": true, "kinetic_energy": "O 78%, P 22%", "motion": "bends PO₄ groups"}, {"frequency_cm-1": 531, "symmetry": "B1 (∥ c)", "relative_intensity": 9, "raman_active": true, "kinetic_energy": "O 74%, P 26%", "motion": "bends PO₄ groups"}, {"frequency_cm-1": 536, "symmetry": "A", "relative_intensity": null, "raman_active": true, "kinetic_energy": "O 77%, P 20%", "motion": "bends PO₄ groups"}, {"frequency_cm-1": 546, "symmetry": "B3 (∥ a)", "relative_intensity": 0, "raman_active": true, "kinetic_energy": "O 80%, P 19%", "motion": "bends PO₄ groups"}, {"frequency_cm-1": 577, "symmetry": "B2 (∥ b)", "relative_intensity": 5, "raman_active": true, "kinetic_energy": "O 75%, P 21%", "motion": "bends PO₄ groups"}, {"frequency_cm-1": 579, "symmetry": "B1 (∥ c)", "relative_intensity": 3, "raman_active": true, "kinetic_energy": "O 72%, P 27%", "motion": "bends PO₄ groups"}, {"frequency_cm-1": 579, "symmetry": "B3 (∥ a)", "relative_intensity": 0, "raman_active": true, "kinetic_energy": "O 77%, P 19%", "motion": "bends PO₄ groups"}, {"frequency_cm-1": 582, "symmetry": "A", "relative_intensity": null, "raman_active": true, "kinetic_energy": "O 74%, P 23%", "motion": "bends PO₄ groups"}, {"frequency_cm-1": 614, "symmetry": "B3 (∥ a)", "relative_intensity": 24, "raman_active": true, "kinetic_energy": "O 73%, P 24%", "motion": "bends PO₄ groups"}, {"frequency_cm-1": 621, "symmetry": "A", "relative_intensity": null, "raman_active": true, "kinetic_energy": "O 73%, P 24%", "motion": "bends PO₄ groups"}, {"frequency_cm-1": 621, "symmetry": "B2 (∥ b)", "relative_intensity": 0, "raman_active": true, "kinetic_energy": "O 74%, P 25%", "motion": "bends PO₄ groups"}, {"frequency_cm-1": 623, "symmetry": "B1 (∥ c)", "relative_intensity": 0, "raman_active": true, "kinetic_energy": "O 72%, P 24%", "motion": "bends PO₄ groups"}, {"frequency_cm-1": 937, "symmetry": "B1 (∥ c)", "relative_intensity": 8, "raman_active": true, "kinetic_energy": "O 96%", "motion": "stretches P–O symmetrically"}, {"frequency_cm-1": 938, "symmetry": "B2 (∥ b)", "relative_intensity": 20, "raman_active": true, "kinetic_energy": "O 90%", "motion": "stretches P–O"}, {"frequency_cm-1": 938, "symmetry": "A", "relative_intensity": null, "raman_active": true, "kinetic_energy": "O 90%", "motion": "stretches P–O"}, {"frequency_cm-1": 938, "symmetry": "B3 (∥ a)", "relative_intensity": 0, "raman_active": true, "kinetic_energy": "O 97%", "motion": "stretches P–O symmetrically"}, {"frequency_cm-1": 964, "symmetry": "B2 (∥ b)", "relative_intensity": 62, "raman_active": true, "kinetic_energy": "O 68%, P 32%", "motion": "stretches P–O antisymmetrically"}, {"frequency_cm-1": 966, "symmetry": "A", "relative_intensity": null, "raman_active": true, "kinetic_energy": "O 66%, P 34%", "motion": "stretches P–O antisymmetrically"}, {"frequency_cm-1": 976, "symmetry": "B3 (∥ a)", "relative_intensity": 0, "raman_active": true, "kinetic_energy": "O 60%, P 40%", "motion": "stretches P–O antisymmetrically"}, {"frequency_cm-1": 976, "symmetry": "B1 (∥ c)", "relative_intensity": 36, "raman_active": true, "kinetic_energy": "O 59%, P 41%", "motion": "stretches P–O antisymmetrically"}, {"frequency_cm-1": 1007, "symmetry": "A", "relative_intensity": null, "raman_active": true, "kinetic_energy": "O 61%, P 39%", "motion": "stretches P–O antisymmetrically"}, {"frequency_cm-1": 1026, "symmetry": "B1 (∥ c)", "relative_intensity": 59, "raman_active": true, "kinetic_energy": "O 63%, P 36%", "motion": "stretches P–O antisymmetrically"}, {"frequency_cm-1": 1030, "symmetry": "B2 (∥ b)", "relative_intensity": 0, "raman_active": true, "kinetic_energy": "O 58%, P 42%", "motion": "stretches P–O antisymmetrically"}, {"frequency_cm-1": 1032, "symmetry": "B3 (∥ a)", "relative_intensity": 100, "raman_active": true, "kinetic_energy": "O 58%, P 42%", "motion": "stretches P–O antisymmetrically"}, {"frequency_cm-1": 1043, "symmetry": "A", "relative_intensity": null, "raman_active": true, "kinetic_energy": "O 60%, P 40%", "motion": "stretches P–O antisymmetrically"}, {"frequency_cm-1": 1051, "symmetry": "B1 (∥ c)", "relative_intensity": 22, "raman_active": true, "kinetic_energy": "O 59%, P 41%", "motion": "stretches P–O antisymmetrically"}, {"frequency_cm-1": 1069, "symmetry": "B2 (∥ b)", "relative_intensity": 0, "raman_active": true, "kinetic_energy": "O 61%, P 39%", "motion": "stretches P–O antisymmetrically"}, {"frequency_cm-1": 1118, "symmetry": "B3 (∥ a)", "relative_intensity": 4, "raman_active": true, "kinetic_energy": "O 60%, P 40%", "motion": "stretches P–O antisymmetrically"}]}, "structure": {"cell": {"a": 4.777, "b": 7.174, "c": 9.702}, "sites": [["Na", "4a", 0.0177, 0.2302, 0.1869], ["Cu", "4a", -0.0048, 0.0646, 0.5451], ["P", "4a", 0.0694, 0.9762, 0.8675], ["O", "4a", 0.1684, 0.037, 0.7234], ["O", "4a", 0.202, 0.7809, 0.8949], ["O", "4a", 0.2131, 0.1077, 0.9728], ["O", "4a", 0.2496, 0.5215, 0.1212]], "relaxed_in": "r²SCAN", "starting_structure": "a calculated one from the Materials Project"}, "ground_state": {"method": "r²SCAN", "program": "dft", "energy_above_hull_meV_per_atom": 6, "magnetic_order": "antiferromagnetic"}, "notes_on_the_results": {"notes": ["The Born charges, as means over directions and each element's atoms, are 1.13 for Na, 2.03 for Cu, 3.56 for P and −1.68 for O. A line's dipole needn't follow from the mean Born charges, since their principal values run from 1.55 to 2.31 for Cu and from −3.10 to −0.90 for O.", "The remaining notes are on the crystal's structure and ground state.", "The crystal lies 6 meV per atom above another structure of this formula, a measured one (COD 2001497) in space group P2_1/c.", "Without a U, the gap in r²SCAN of a compound with moments on an open d shell can be several times too narrow."]}, "run_times": {"this_property": ["r²SCAN finite-difference Γ-point phonons with their ground state (28 atoms, 48 k-points, spin-polarised): 31 min on 16 vCPUs (Intel Xeon).", "r²SCAN single point with Berry-phase polarisation, 43 runs (28 atoms, 72 k-points, spin-polarised): 10 to 64 s each on 16 vCPUs, summing to 28 min.", "HSE06 single point (28 atoms, 12 k-points, spin-polarised): 96 s on 16 vCPUs (Intel Xeon).", "HSE06 DFPT permittivity and Born charges with their ground state (28 atoms, 12 k-points, further k-points of its own for the field's response, spin-polarised): 11 min on 32 vCPUs (Intel Xeon).", "Together these used 22 vCPU-hours."]}}